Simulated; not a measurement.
{"formula": "BaSrCu2Se2F2", "space_group": "P4mm", "property": "point defect", "of": {"defect": "O on F's site"}, "method": {"name": "r²SCAN supercell at one k-point, searched from several starting structures in PBEsol, relaxed in VASP, given its energies by single points in our DFT code, corrected for its size, and set against HSE06's band edges", "program": "VASP 6.6.1 for the supercells' structures, with our DFT code for their energies, our DFT code for the band edges and the permittivity, and pydefect 0.10.1 for the correction", "known_error": "Twenty-four acceptors' levels were 0.26 eV from measured ones on average, and mostly too deep; formation energies were 0.5 eV off for Schottky and Frenkel pairs, nearly all in halides, and a like calculation of neutral oxygen vacancies was 0.8 eV off. All those tests but the oxygen vacancies' had VASP's energies for the supercells, and not our DFT code's. The cells weren't relaxed again in our DFT code, which would usually change the energies only slightly."}, "notes": ["Charges from +1 to −1 were calculated, in a supercell of 64 atoms whose images lie 11.7 Å apart. There, at one mean-value k-point, away from Γ, VASP relaxed eight defect structures with PBEsol, and then, with r²SCAN, the best at each charge that the defect held. A relaxation stops, often at its first step in the second functional, once it is predicted to gain under 4 meV more in the first or 8 meV in the second, and that gain is counted. One that runs out of steps may have up to 50 meV left. The size correction (after Kumagai and Oba) uses a static permittivity of 11.9 to 13.1 by axis.", "The remaining notes are on the crystal's structure and ground state.", "r²SCAN puts Cu's and Ag's filled d levels too high, so such a compound's gap is typically 0.6 to 1.1 eV too narrow, and can close."], "caution": "Some of these results are doubtful; see the notes after them.", "values": {"host_band_gap_eV": 2.53, "stable_charges": [0, -1], "transition_levels": [{"charges": "0/-1", "above_valence_band_eV": 0.1, "below_conduction_band_eV": 2.43, "kind": "shallow acceptor"}], "formation_energy_with_fermi_level_at_valence_band_top_eV": {"0": 0.59, "-1": 0.69}, "formation_energy_with_fermi_level_in_mid_gap_eV": -0.57, "growth_for_these_energies": {"favours_the_defect": "most", "chemical_potentials_from_elements_at_0_K_eV": {"O": -1.85, "F": -4.23}, "in_equilibrium_with": ["the phases into which the crystal would decompose, in its place", "elemental Cu", "solid BaCuSeF from the Materials Project", "solid SrCuSeF from the Materials Project", "solid BaSe from the Materials Project", "solid BaSeO₃ from the Materials Project", "solid Sr₂Cu₃O₂Se₂ from Alexandria"]}}, "structure": {"cell": {"a": 4.134, "c": 9.022}, "sites": [["Ba", "1a", 0, 0, 0], ["Sr", "1b", 0.5, 0.5, 0.3323], ["Cu", "2c", 0.5, 0, 0.659], ["Se", "1a", 0, 0, 0.501], ["Se", "1b", 0.5, 0.5, 0.8199], ["F", "2c", 0.5, 0, 0.1803]], "relaxed_in": "r²SCAN", "starting_structure": "a calculated one from the Open Quantum Materials Database"}, "ground_state": {"method": "r²SCAN", "program": "our DFT code", "energy_above_hull_meV_per_atom": 6, "magnetic_order": "none"}, "notes_on_the_results": {"notes": ["Aligned by the mean electrostatic potential, HSE06's valence-band top lies 0.63 eV below r²SCAN's, and its conduction-band bottom 0.09 eV above r²SCAN's, whose gap is 1.80 eV with the supercell's settings. Unless it is said below, a deep level stays put while those edges move, so its depth changes by that edge's shift.", "The formation energies and levels are from single points in our DFT code with r²SCAN, at the same k-point, on the structures that VASP relaxed: the perfect cell's and the defect's at a charge of −1. The elements' energies are our DFT code's too, as the chemical potentials are. The structures, the spins, the orbitals that decide which states count and the band masses are VASP's. So are r²SCAN's own gap and band edges above.", "The level (0/−1) is shallow: no deeper state of its hole was found by a search that began in PBEsol, and a hydrogen-like model with a calculated band mass of 1.2 free-electron masses binds it by roughly 0.1 eV.", "At a charge of −1, it has 2 Sr at 2.35 Å, 2 Ba at 2.48 Å and 4 F at 3.02 Å, where F had 2 Sr at 2.48 Å, 2 Ba at 2.63 Å and 4 F at 2.92 Å.", "These energies put the crystal 6 meV per atom above its competing phases of other formulas, which is within the functional's error, so it is taken as level with them, which narrows the chemical potentials' range or fixes them.", "F₂ and O₂ are taken as no richer than at 1000 K and 1 bar, and all else is at 0 K. With the Fermi level less than 1.84 eV below the conduction-band bottom its energy is below zero, so it would form until it had pushed the Fermi level back.", "Only the nearest neighbours are listed, so longer bonds may be left out. HSE06 often makes so wide a gap too narrow, by a few tenths of an eV or, in the widest, by over 2 eV, so levels may lie further from one edge or both than is given, and one just inside the true gap may be missed. The edges' error also passes into the formation energies of charged states, and of those with a shallow or localised carrier."]}, "run_times": {"this_property": ["Our DFT code, r²SCAN single point (8 atoms, 64 k-points): 7 s on 4 vCPUs (Intel Xeon).", "Our DFT code, HSE06 single point (8 atoms, 64 k-points): 15 s on 16 vCPUs (AMD EPYC).", "Our DFT code, r²SCAN single point with band energies (8 atoms, 128 k-points, bands at 4 k-points): 12 s on 4 vCPUs (Intel Xeon).", "Our DFT code, r²SCAN DFPT Γ-point phonons, permittivity and Born charges with their ground state (8 atoms, 100 k-points, further k-points of its own for the field's response): 36 s on 16 vCPUs (AMD EPYC).", "pydefect, finite-size charge corrections, 8 runs: 2 to 3 s each on 4 vCPUs, summing to 19 s.", "Our DFT code, r²SCAN single point, 2 runs (64 atoms, 1 k-point): 80 s (charged cell) and 1.8 min on 4 vCPUs (Intel Xeon).", "Its runs, timed or not, include those on the perfect crystal, and any on an element, but not those behind its hull of competing phases."]}}